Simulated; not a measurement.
{"formula": "CaGe2O5", "space_group": "P-1", "property": "electric field gradients and quadrupole couplings", "method": {"name": "r²SCAN", "program": "dft", "known_error": "In our tests on 74 crystals, 83 quadrupole couplings of various elements lay typically 10% from the measured ones, and within 25% four times in five, though small ones can be far off."}, "notes": ["The gradients are for atoms at rest. Vzz is the tensor's principal value of largest size. A coupling is the size of eQVzz/h, for the isotope's tabulated quadrupole moment Q (Stone, IAEA, INDC(NDS)-0833, 2021). A site's number counts its element's sites in the structure's order.", "The remaining notes are on the crystal's structure and ground state.", "The gap in r²SCAN is typically 20 to 30% too narrow, by our tests."], "caution": "Some of these results are doubtful; see the notes after them.", "values": {"sites": {"Ca": {"Vzz_1e21_V_per_m2": 4.91, "asymmetry": 0.46, "isotope": "43Ca", "quadrupole_coupling_size_MHz": 4.85, "highest_NQR_line_MHz": 1.02}, "Ge1": {"Vzz_1e21_V_per_m2": -10.3, "asymmetry": 0.38, "isotope": "73Ge", "quadrupole_coupling_size_MHz": 49.0, "highest_NQR_line_MHz": 8.08}, "Ge2": {"Vzz_1e21_V_per_m2": -9.64, "asymmetry": 0.31, "isotope": "73Ge", "quadrupole_coupling_size_MHz": 45.7, "highest_NQR_line_MHz": 7.55}, "Ge3": {"Vzz_1e21_V_per_m2": -2.95, "asymmetry": 0.82, "isotope": "73Ge", "quadrupole_coupling_size_MHz": 14.0, "highest_NQR_line_MHz": 2.19}, "O1": {"Vzz_1e21_V_per_m2": 12.5, "asymmetry": 0.51, "Vzz_axis": "along c", "isotope": "17O", "quadrupole_coupling_size_MHz": 7.75, "highest_NQR_line_MHz": 2.22}, "O2": {"Vzz_1e21_V_per_m2": 9.44, "asymmetry": 0.51, "Vzz_axis": "at 22° to its shortest bond (to Ge)", "isotope": "17O", "quadrupole_coupling_size_MHz": 5.84, "highest_NQR_line_MHz": 1.67}, "O3": {"Vzz_1e21_V_per_m2": 11.1, "asymmetry": 0.37, "Vzz_axis": "at 15° to its shortest bond (to Ge)", "isotope": "17O", "quadrupole_coupling_size_MHz": 6.9, "highest_NQR_line_MHz": 2.02}, "O4": {"Vzz_1e21_V_per_m2": 10.2, "asymmetry": 0.32, "Vzz_axis": "at 19° to its shortest bond (to Ge)", "isotope": "17O", "quadrupole_coupling_size_MHz": 6.32, "highest_NQR_line_MHz": 1.86}, "O5": {"Vzz_1e21_V_per_m2": 10.2, "asymmetry": 0.42, "Vzz_axis": "at 13° to its shortest bond (to Ge)", "isotope": "17O", "quadrupole_coupling_size_MHz": 6.32, "highest_NQR_line_MHz": 1.84}}}, "structure": {"cell": {"a": 5.423, "b": 5.535, "c": 6.882, "alpha": 105.18, "beta": 101.94, "gamma": 106.74}, "sites": [["Ca", "2i", 0.3388, 0.6808, 0.2307], ["Ge", "1a", 0, 0, 0], ["Ge", "1b", 0, 0, 0.5], ["Ge", "2i", 0.3113, 0.6807, 0.742], ["O", "2i", 0.068, 0.9298, 0.2459], ["O", "2i", 0.0786, 0.685, 0.8848], ["O", "2i", 0.2597, 0.3571, 0.5811], ["O", "2i", 0.3, 0.8868, 0.5889], ["O", "2i", 0.3778, 0.2345, 0.0655]], "relaxed_in": "r²SCAN", "starting_structure": "a measured one from the Crystallography Open Database"}, "ground_state": {"method": "r²SCAN", "program": "dft", "energy_above_hull_meV_per_atom": 0, "magnetic_order": "none"}, "notes_on_the_results": {"notes": ["By Löwdin's projections, O1's p orbital along the axis of Vzz holds 1.49 electrons, and the two across it 1.80 each on average; O3's p orbital along the axis of Vzz holds 1.50 electrons, and the two across it 1.79 each on average; O5's p orbital along the axis of Vzz holds 1.51 electrons, and the two across it 1.78 each on average. These counts move charge from anions to cations, so they compare only between sites with like neighbours, and to about 0.03 electron. They can explain a change of tens of percent in a gradient, but no smaller one.", "Where the asymmetry is near 1, Vzz's sign and axis say little."]}, "run_times": {"this_property": ["r²SCAN single point with electric field gradients (16 atoms, 245 k-points): 10 s on 16 vCPUs (AMD EPYC).", "r²SCAN single point (16 atoms, 245 k-points): 25 s on 16 vCPUs (Intel Xeon).", "Together these used 9.3 vCPU-minutes."]}}